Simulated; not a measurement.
{"formula": "Li3PuS3", "space_group": "R-3", "property": "magnetic ground state among collinear orders", "method": {"name": "r²SCAN", "program": "dft", "known_error": "On compounds of Ce, Yb and the actinides in our tests, it told rightly whether a magnet has a net moment or is an antiferromagnet in 29 of 41, and gave moments to 30 of 43 that have no magnetic order."}, "notes": ["The moments are spins alone, and a site's is that within a sphere whose radius is about 0.4 of its atom's shortest bond.", "The values with spin–orbit coupling rest on a further run, with no atom moved and the spins started along c. All the others leave it out. A small change in an actinide's spin doesn't show that the coupling matters little.", "A partly filled 5f shell has several states in r²SCAN, and a calculation can end in one that is up to 0.1 eV per atom above the lowest, with another gap and another ranking of the magnetic orders.", "The moments on plutonium are the spins alone, without the orbital moment, which opposes the spin and is usually as large or larger. The real moments on plutonium, and their order, may be quite different, or they may vanish. With five 5f electrons plutonium's real moment is about 1 μB at most, and with six it is zero, so a larger spin here doesn't mean a larger real moment.", "r²SCAN puts the filled 5f levels of plutonium too high and the empty ones too low, so the real gap may be much wider than r²SCAN's.", "With spin–orbit coupling a gap in r²SCAN is usually too narrow, so it needn't be nearer the real one than the gap without."], "caution": "Some of these results are doubtful; see the notes after them.", "structure": {"cell": {"a": 7.057, "c": 19.656}, "sites": [["Li", "18f", 0.0101, 0.3061, 0.1224], ["Pu", "6c", 0, 0, 0.3335], ["S", "18f", 0.0041, 0.3639, 0.9148]], "relaxed_in": "r²SCAN", "starting_structure": "a calculated one from the Alexandria database"}, "values": {"magnetic_order": "ferromagnetic", "kind_of_order_is_decided_in_this_method": false, "net_moment_μB_per_formula_unit": 5.0, "magnetisation_T": 0.41, "site_moments_μB": {"Pu": 4.73, "S": -0.04}, "with_spin_orbit": {"sizes_of_spin_moments_μB": {"Pu": 4.56}, "net_spin_moment_μB_per_formula_unit": 4.85}, "without_it_on_the_same_k_points": {"sizes_of_spin_moments_μB": {"Pu": 4.73}, "net_spin_moment_μB_per_formula_unit": 5.0}, "list_of_orders_from_another_structure_or_filling": [{"order": "spins opposed in none of the Pu–Pu pairs at 4.06 Å, none at 4.08 Å and all at 6.54 Å", "energy_meV_per_magnetic_atom": -136}, {"order": "spins opposed in all of the Pu–Pu pairs at 4.06 Å, half at 4.08 Å and none at 6.54 Å", "energy_meV_per_magnetic_atom": -134}, {"order": "spins opposed in all of the Pu–Pu pairs at 4.06 Å, half at 4.08 Å and all at 6.54 Å", "energy_meV_per_magnetic_atom": -134}, {"order": "spins opposed in all of the Pu–Pu pairs at 4.06 Å, all at 4.08 Å and all at 6.54 Å", "energy_meV_per_magnetic_atom": -134}, {"order": "parallel spins", "energy_meV_per_magnetic_atom": 0}]}, "ground_state": {"method": "r²SCAN", "program": "dft", "energy_above_hull_meV_per_atom": 25}, "notes_on_the_results": {"notes": ["Opposed spins lay about as low or lower in the rougher runs, and that order may not have been relaxed in the structure by which parallel spins then gained, so the kind of order isn't decided.", "By their coarse meshes of k-points, the list's energies can be several meV off.", "The runs in the list of orders had another structure, spin state or filling of the orbitals than the ground state, so their energies don't measure the coupling of its spins.", "This is the lowest state found from 20 collinear starts. The list's distances and energies, per Pu, are from rougher runs with fewer k-points, on one structure close to the final one. With the two compared states relaxed and with the full k-points, the best other state (spins opposed in all of the pairs at 4.06 Å, half at 4.08 Å and none at 6.54 Å) lies 6.3 meV per Pu higher. The list leaves out further states, from −133 up.", "Parallel spins gain 136 meV per Pu on leaving the crystal's symmetry, under which the electrons share a degenerate level's orbitals equally. That comes from filling some of those orbitals rather than others, together with the distortion, and mostly from the filling if the atoms hardly move.", "Spin–orbit coupling, which the search of orders leaves out, splits an f shell's levels by itself, so the real crystal may gain nothing by distorting.", "A distortion to a lower symmetry strains the crystal by up to 0.4%, which is averaged out in the structure that is given. Before that averaging, Pu has 6 S at 2.79 to 2.84 Å.", "A run with spin–orbit coupling can settle in several states, so it was started both afresh and from the saved density of a run without the coupling. The start from the density gives the values with the coupling, since it ended 90 meV per Pu atom below the fresh start, which had no gap, or one under 0.05 eV. These starts can't rule out a still lower state. Each run that read the density was on the DFT code, and its time includes a repeat of the run that saved it."]}}